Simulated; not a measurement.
{"formula": "Sr2ZnSi3", "space_group": "Fmmm", "property": "electric field gradients and quadrupole couplings", "method": {"name": "r²SCAN", "program": "dft", "known_error": "In our tests on 74 crystals, 83 quadrupole couplings of various elements lay typically 10% from the measured ones, and within 25% four times in five, though small ones can be far off."}, "notes": ["The gradients are for atoms at rest. Vzz is the tensor's principal value of largest size. A coupling is the size of eQVzz/h, for the isotope's tabulated quadrupole moment Q (Stone, IAEA, INDC(NDS)-0833, 2021). A site's number counts its element's sites in the structure's order."], "caution": "Some of these results are doubtful; see the notes after them.", "structure": {"cell": {"a": 8.248, "b": 9.421, "c": 14.28}, "sites": [["Sr", "8f", 0.25, 0.25, 0.25], ["Sr", "8h", 0, 0.2446, 0], ["Zn", "8i", 0, 0, 0.3337], ["Si", "8i", 0, 0, 0.1659], ["Si", "16n", 0.2496, 0, 0.4169]], "relaxed_in": "r²SCAN", "starting_structure": "a calculated one, made by putting other elements into a structure from the Materials Project or the Crystallography Open Database and relaxing it with the learned potential PET-OMat"}, "values": {"sites": {"Sr1": {"Vzz_1e21_V_per_m2": -0.59, "asymmetry": 0.9, "isotope": "87Sr", "quadrupole_coupling_size_MHz": 4.37, "highest_NQR_line_MHz": 0.678}, "Sr2": {"Vzz_1e21_V_per_m2": -0.61, "asymmetry": 0.51, "isotope": "87Sr", "quadrupole_coupling_size_MHz": 4.51, "highest_NQR_line_MHz": 0.736}, "Zn": {"Vzz_1e21_V_per_m2": 4.2, "asymmetry": 0.08, "Vzz_axis": "along b", "isotope": "67Zn", "quadrupole_coupling_size_MHz": 12.4, "highest_NQR_line_MHz": 3.71}, "Si1": {"Vzz_1e21_V_per_m2": 2.08, "asymmetry": 0.66}, "Si2": {"Vzz_1e21_V_per_m2": 2.05, "asymmetry": 0.54}}}, "ground_state": {"method": "r²SCAN", "program": "dft", "energy_above_hull_meV_per_atom": 0, "magnetic_order": "none"}, "notes_on_the_results": {"notes": ["At Sr1, Sr2, Si1 and Si2, a coarser mesh of k-points may change the gradient by up to a quarter, or by 0.04 × 10²¹ V/m² where it is small.", "Where the asymmetry is near 1, Vzz's sign and axis say little."]}, "run_times": {"this_property": ["r²SCAN single point with electric field gradients, 2 runs (12 atoms): 8 s (360 k-points) and 15 s (720 k-points) on 16 vCPUs (AMD EPYC)."]}}